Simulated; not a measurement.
{"formula": "LaFe6Al6", "space_group": "Immm", "property": "magnetic moments under pressure", "method": {"name": "r²SCAN, from cells of slightly less and more volume with the shape and atoms relaxed, at 0 K", "program": "dft", "known_error": "In our tests of r²SCAN on three strongly magnetic metals, the net moment's fall with pressure was within 12% of the measured one in two of them, but three times too small in YFe₂, and in 29 crystals whose d ln m/d ln V was 1 or more, another meta-GGA found no magnetic order in half, and typically differed by a factor of two in the rest."}, "notes": ["The remaining notes are on the crystal's structure and ground state.", "r²SCAN puts the magnetic metals Cr, Fe and Co too low in energy beside many of their compounds, so one that has been made can seem unstable, most of all where that element is among its competing phases.", "r²SCAN can give a metal moments that are too large, or that the real one lacks, and can choose the wrong order."], "caution": "The crystal's structure or ground state is in some doubt; see the notes after the results.", "values": {"log_moment_slope_with_log_volume": 1.31, "hydrostatic_bulk_modulus_GPa": 110}, "structure": {"cell": {"a": 4.988, "b": 8.778, "c": 8.775}, "sites": [["La", "2a", 0, 0, 0], ["Fe", "4h", 0, 0.2596, 0.5], ["Fe", "8k", 0.25, 0.25, 0.25], ["Al", "4g", 0, 0.3419, 0], ["Al", "4i", 0, 0, 0.3506], ["Al", "4j", 0.5, 0, 0.2075]], "relaxed_in": "r²SCAN", "starting_structure": "a calculated one from the Alexandria database"}, "ground_state": {"method": "r²SCAN", "program": "dft", "energy_above_hull_meV_per_atom": 53, "magnetic_order": "ferromagnetic", "kind_of_order_is_decided_in_this_method": false}, "notes_on_the_results": {"notes": ["With 2% less and more volume (steps of 0.02 in ln V), and the shape and atoms relaxed, in the same magnetic order, the pressure changes by +2.34 and −2.07 GPa, which is a bulk modulus of 110 GPa. Each 1% of volume changes a by 0.27%, b by 0.38% and c by 0.35%.", "The integral of the spin density's size, which is 1.28 μB per atom, changes by −2.55% when squeezed and by +2.68% when stretched, so d ln m/d ln V is 1.31. The net moment changes by −0.295 and +0.328 μB per formula unit.", "The remaining notes are on the crystal's structure and ground state.", "The magnetic order is undecided, since the lowest states are too close to rank with confidence."]}, "run_times": {"this_property": ["r²SCAN relaxation in a fixed cell, 6 runs (13 atoms, 500 k-points, spin-polarised): from 15 s (2 steps) to 50 s (4 steps) on 16 vCPUs, summing to 3.7 min."]}}